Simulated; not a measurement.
{"formula": "Rb3Ce2PuTe6", "space_group": "C2/m", "property": "effective masses", "method": {"name": "r²SCAN+rVV10 without spin–orbit coupling or phonons, as the bare bands' conductivity masses, averaged over each edge's carriers at 300 K", "program": "The DFT code and BoltzTraP2 26.3.1"}, "notes": ["A carrier's mass is the harmonic mean over directions.", "The distance to the next band is the least at one k-point, among the states within 0.1 eV of the edge.", "A density-of-states mass is that of one band with both spins which would hold as many carriers.", "The moments are held in their order, which a real crystal may have lost at 300 K. Another order, even of nearly the same energy, can halve or double a heavy mass.", "Values are capped at 50 mₑ. A heavier mass is only rough, and the interpolation's noise can make it far too light.", "In reality an actinide's 5f bands are much changed by spin–orbit coupling and by correlation, which are left out, so the figures for any edge that is made of them are only a rough guide.", "Coordinates of k are in the reciprocal axes of the conventional cell.", "The remaining notes are on the crystal's structure and ground state.", "r²SCAN leaves the 4f electron of trivalent Ce at the Fermi level, which can make an insulator a metal. A partly filled 4f shell has several states in r²SCAN, and a calculation can end in one that is up to 0.1 eV per atom above the lowest.", "A partly filled 5f shell has several states in r²SCAN, and a calculation can end in one that is up to 0.1 eV per atom above the lowest, with another gap and another ranking of the magnetic orders.", "Beside the open 4f shell of trivalent Ce, Eu or Yb, the gap in r²SCAN+rVV10 usually opens at the 4f levels, and was 4 to 8 times too narrow in our tests on five oxides.", "r²SCAN+rVV10 can choose the wrong magnetic order, or give one to a crystal that really has none."], "caution": "Some of these results are doubtful; see the notes after them.", "structure": {"cell": {"a": 8.04, "b": 14.003, "c": 8.813, "beta": 107.84}, "sites": [["Rb", "2a", 0, 0, 0], ["Rb", "4g", 0, 0.3322, 0], ["Ce", "4h", 0, 0.1664, 0.5], ["Pu", "2d", 0, 0.5, 0.5], ["Te", "4i", 0.2397, 0, 0.7071], ["Te", "8j", 0.2331, 0.3348, 0.7064]], "relaxed_in": "r²SCAN+rVV10", "starting_structure": "a calculated one from the Alexandria database"}, "values": {"electron_mass_mₑ": 26, "electron_masses_by_direction_mₑ": {"at 15° from [101]": 16, "along b": 27, "at 10° from [10−1]": "over 50"}, "electron_density_of_states_mass_mₑ": 8.1, "effective_density_of_conduction_states_at_300_K_per_cm3": 5.8e+20, "conduction_bottom_at": "zone-boundary point k = (0, 1, 0.5)", "distance_to_the_next_conduction_band_of_its_spin_eV": 0.04, "distance_to_the_conduction_bottom_of_the_other_spin_eV": 0.55, "hole_mass_mₑ": "over 50", "hole_masses_by_direction_mₑ": {"along b": "over 50", "along a": "over 50", "normal to the ab plane": "over 50"}, "hole_density_of_states_mass_mₑ": 17, "effective_density_of_valence_states_at_300_K_per_cm3": 1.8e+21, "valence_top_at": "zone-boundary point k = (0, 0, 0.5)", "distance_to_the_next_valence_band_of_its_spin_eV": 0.0, "distance_to_the_valence_top_of_the_other_spin_eV": 0.37}, "ground_state": {"method": "r²SCAN+rVV10", "program": "dft", "energy_above_hull_meV_per_atom": 0, "magnetic_order": "ferrimagnetic", "kind_of_order_is_decided_in_this_method": false}, "notes_on_the_results": {"notes": ["Electrons, whose edge lies at the zone-boundary point k = (0, 1, 0.5): 16.1 mₑ at 15° from [101], 27.2 along b and 57 at 10° from [10−1], with a harmonic mean of 25.8. Their density-of-states mass, that of one band with both spins which would hold as many carriers as all their valleys do, is 8.15 mₑ. At the edge's own wavevector, the next band of its spin lies 0.12 eV higher. Among the states within 0.1 eV of the edge, that vertical distance falls to about 0.04 eV. The other spin's edge lies about 0.55 eV higher.", "Holes, whose edge lies at the zone-boundary point k = (0, 0, 0.5): 130 mₑ along b, 130 along a and 4800 normal to the ab plane, with a harmonic mean of 190. Their density-of-states mass, that of one band with both spins which would hold as many carriers as all their valleys do, is 17.3 mₑ. At the edge's own wavevector, the next band of its spin lies 0.05 eV lower. Among the states within 0.1 eV of the edge, that vertical distance falls to zero. The other spin's edge lies about 0.37 eV lower.", "HSE06 puts the conduction bottom at zone-boundary point k = (0.5, 0.5, −0.5), so the electrons' masses may differ from these.", "HSE06 puts the valence top at Γ, so the holes' masses may differ from these.", "The gap of these bands, 0.45 eV, is well under HSE06's, 2.00, so their edges may be other states than the real ones, or have other shapes.", "The conduction band may be cerium's 4f, which r²SCAN misplaces.", "The remaining notes are on the crystal's structure and ground state.", "The ground state's moments on plutonium are the spins alone, without the orbital moments that spin–orbit coupling brings. The real moments on plutonium, and their order, may be quite different, or they may vanish.", "The magnetic order is undecided, since the lowest states are too close to rank with confidence."], "on_the_method": {"known_error": "We have no test on magnets or on bands as narrow as its electrons' and holes', whose masses depend strongly on the functional, and whose real carriers often hop as small polarons."}}, "run_times": {"this_property": ["r²SCAN+rVV10 single point with band energies, 5 runs (12 atoms, 100 k-points, spin-polarised): from 3.1 min (bands at 38 k-points) to 5.8 min (bands at 320 k-points) on 16 vCPUs (Intel Xeon), summing to 20 min.", "BoltzTraP2, band interpolation and Boltzmann transport (12 atoms, 5 bands, 117 irreducible k-points): 3 s on 4 vCPUs (AMD EPYC).", "Together these used 5.5 vCPU-hours."]}}